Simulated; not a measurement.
{"formula": "ScMnRhPd", "space_group": "F-43m", "property": "optical response and colour of a metal", "method": {"name": "r²SCAN", "program": "dft", "known_error": "In our tests on 21 metals, its reflectance near 633 nm missed the measured one by 4 percentage points in the median, but by 19 to 28 in copper, TiN and AuAl₂, and in an earlier test by 38 in VN."}, "notes": ["The spectrum is that of independent particles, without local fields or spin–orbit coupling. The free electrons' damping isn't calculated, but taken as 0.1 eV. The transitions between bands are smeared by 0.1 eV, and their lifetimes, which would smooth peaks and dips, are left out.", "A reflectance is a flat surface's at normal incidence, and the colour is that of its mirror reflection in daylight. They and ε are means over polarisations. The film is free-standing and has that mean ε, and the sunlight is AM1.5G. The sphere is far smaller than the wavelength, and a value for a range is a mean over photon energy.", "These are the figures of the magnetic order that is given, and can change much with that order. The plasma energy and colour can be far off if the moments are false.", "The lowest plasmon is taken as the first energy at which ε₁ rises through zero with an ε₂ under 2, or under 5 if that zero is sharp. The strongest peak of energy loss can lie far higher. Over 8 eV ε₁ often grazes zero, so the plasmon can be many eV wide, and another zero could have counted. Its energy hasn't been tested against measurement.", "The remaining notes are on the crystal's structure and ground state.", "r²SCAN can give a metal moments that are too large, or that the real one lacks, and can choose the wrong order."], "structure": {"cell": {"a": 6.317}, "sites": [["Sc", "4a", 0, 0, 0], ["Mn", "4b", 0.5, 0.5, 0.5], ["Rh", "4c", 0.25, 0.25, 0.25], ["Pd", "4d", 0.75, 0.75, 0.75]], "relaxed_in": "r²SCAN", "starting_structure": "a calculated one from the Alexandria database"}, "values": {"unscreened_plasma_energy_of_free_electrons_eV": 4.6, "lowest_plasmon_eV": 9.68, "interband_onset_eV": null, "reflectance_percent": {"450 nm": 40, "550 nm": 44, "633 nm": 54, "650 nm": 56}, "permittivity_at_633_nm": {"ε1": -4.1, "ε2": 13}, "interband_ε2": {"0.5 eV": 74, "0.75 eV": 48, "1 eV": 30, "1.25 eV": 21, "1.5 eV": 20, "2 eV": 13, "3 eV": 11, "5 eV": 10}, "plasmonic_quality_−ε1/ε2_at_633_nm": 0.31, "colour_CIELAB": {"L*": 73, "a*": 6, "b*": 7, "C*": 9}, "sunlight_absorbed_by_an_opaque_piece_percent": 42, "daylight_through_a_10_nm_film_percent": 37, "absorption_of_a_small_sphere_in_water_um2_per_um3": {"400 to 700 nm": 19, "700 to 1350 nm": 6.2}, "mean_interband_ε2_from_800_to_2500_nm": 36}, "ground_state": {"method": "r²SCAN", "program": "dft", "energy_above_hull_meV_per_atom": 53, "magnetic_order": "ferromagnetic"}, "notes_on_the_results": {"notes": ["The mean ε₁ first rises through zero at 2.27 eV, but with an ε₂ of 11 that is too damped to count as a plasmon. The lowest zero that is sharp, or has little loss, is the plasmon at 9.68 eV.", "Up to 8 eV, the mean ε₂ of the transitions between bands has a local peak of 19 at 4.2 eV. It is already over 1 at 0.3 eV, the lowest energy that is looked at, so no onset is given. A clear window, in which it stays under 1 just above the plasmon, is looked for only where the plasmon lies under 5 eV.", "Between 0.5 and 5 eV, a small sphere of it in water absorbs with its most prominent peak at 3.38 eV, where its cross-section for each volume is 24 μm² per μm³ and ε is 3.0 + 11i. By 5 eV that cross-section has risen further, to 53. The sphere's plasmon needs ε₁ near −3.5 and a small ε₂."]}, "run_times": {"this_property": ["r²SCAN single point with independent-particle optics (4 atoms, 15×15×15 k-mesh, 73 bands, k·p interpolation between the k-points, spin-polarised): 62 s on 4 vCPUs (AMD EPYC)."]}}